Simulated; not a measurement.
{"formula": "TlTiO(PO4)", "space_group": "Pna2_1", "property": "relaxed structure and ground state", "method": {"name": "PBEsol", "program": "dft", "in_general": "The crystal is relaxed with density functional theory in a plane-wave PAW code, using PBEsol, a GGA functional, with spin. DFT starts from a learned potential's guess (PET-MAD or PET-OMat) where that lies near the starting structure, and from the starting structure too where the guess goes far. A few collinear magnetic orders are tried wherever a moment survives, and the relaxation keeps the starting symmetry unless such an order lowers it. All this is at 0 K, for perfectly ordered crystals, without zero-point energy, spin–orbit coupling, a Hubbard U or long-range dispersion forces.", "caveats": ["Spin–orbit coupling, which is left out, may narrow this gap. In our tests on 202 insulators with thallium, pooled over methods from PBE and r²SCAN to hybrids and G₀W₀, it took 0.15 eV off the gap in the median, and up to 1.0."]}, "structure": {"cell": {"a": 12.926, "b": 6.478, "c": 10.58}, "sites": [["Tl", "4a", 0.1036, 0.1903, 0], ["Tl", "4a", 0.12, 0.7862, 0.2453], ["Ti", "4a", 0.1296, 0.5006, 0.562], ["Ti", "4a", 0.2444, 0.7649, 0.8133], ["P", "4a", 0.0018, 0.3386, 0.307], ["P", "4a", 0.1817, 0.0059, 0.555], ["O", "4a", 0.0118, 0.5385, 0.6818], ["O", "4a", 0.0139, 0.4892, 0.4185], ["O", "4a", 0.0939, 0.8026, 0.8283], ["O", "4a", 0.1006, 0.2055, 0.2905], ["O", "4a", 0.1143, 0.1974, 0.5811], ["O", "4a", 0.1148, 0.8145, 0.5252], ["O", "4a", 0.2227, 0.4651, 0.4263], ["O", "4a", 0.2223, 0.5528, 0.6807], ["O", "4a", 0.2483, 0.4639, 0.1712], ["O", "4a", 0.2451, 0.5447, 0.9406]], "relaxed_in": "PBEsol", "starting_structure": "a measured one from the Crystallography Open Database", "before_relaxation": {"space_group": "Pna2_1", "cell": {"a": 12.906, "b": 6.468, "c": 10.519}, "sites": [["Tl", "4a", 0.1027, 0.1958, 0], ["Tl", "4a", 0.1139, 0.79, 0.2428], ["Ti", "4a", 0.1283, 0.5003, 0.576], ["Ti", "4a", 0.2471, 0.7686, 0.825], ["P", "4a", 0.0012, 0.3343, 0.317], ["P", "4a", 0.1815, 0.0026, 0.5642], ["O", "4a", 0.0116, 0.539, 0.693], ["O", "4a", 0.0145, 0.482, 0.427], ["O", "4a", 0.0941, 0.805, 0.833], ["O", "4a", 0.0999, 0.204, 0.3], ["O", "4a", 0.1143, 0.19, 0.594], ["O", "4a", 0.115, 0.813, 0.534], ["O", "4a", 0.223, 0.465, 0.435], ["O", "4a", 0.2234, 0.545, 0.689], ["O", "4a", 0.2463, 0.459, 0.178], ["O", "4a", 0.2458, 0.545, 0.949]]}}, "values": {"volume_Å3_per_atom": 13.84, "density_g_per_cm3": 5.45, "formation_energy_eV_per_atom": -2.408, "band_gap_eV": 2.74, "least_direct_gap_eV": 2.79, "magnetic_order": "none"}, "measured": ["Measured at 293 K: a = 12.906 Å, b = 6.468 Å and c = 10.519 Å (European Journal of Solid State and Inorganic Chemistry 33, 607, 1996; COD 4030820). The relaxed volume is 0.9% larger. In the measured cell, the relaxed fractional coordinates put every atom within 0.14 Å of its measured place."], "notes_on_the_results": {"notes": ["Relaxed TlTiO(PO₄): space group Pna2_1, 64 atoms in the primitive cell, 13.84 Å³ per atom, 5.45 g/cm³", "Neighbours: Tl1 has 9 O at 2.71 to 3.15 Å [1 more O at 3.74 Å]. Tl2 has 8 O at 2.76 to 3.18 Å [1 more O at 3.49 Å]. Ti1 and Ti2 have 6 O at 1.77 to 2.13 Å [TiO₆ octahedron, uneven bonds, angles 81 to 101°]. P1 and P2 have 4 O at 1.54 to 1.56 Å. O1, O2, O4, O6 and O10 have 1 P at 1.54 to 1.56 Å, 1 Ti at 1.96 to 2.13 Å (P–O–Ti 130 to 134°) and 2 Tl at 2.71 to 3.18 Å. O3 has 1 P at 1.56 Å, 1 Ti at 1.97 Å (P–O–Ti 135°) and 1 Tl at 3.10 Å. O5 has 1 P at 1.54 Å and 1 Ti at 1.98 Å (P–O–Ti 136°). O7 has 2 Ti at 1.81 and 1.89 Å (138° apart) and 2 Tl at 2.79 and 3.12 Å. O8 has 2 Ti at 1.77 and 1.98 Å (137° apart) and 2 Tl at 2.76 and 3.08 Å. O9 has 1 P at 1.55 Å, 1 Ti at 1.98 Å (P–O–Ti 133°) and 2 Tl at 2.78 and 3.15 Å. The shortest Tl–P distance is 3.34 Å, Ti–Ti 3.45 Å, Tl–Ti 3.63 Å and Tl–Tl 3.69 Å.", "Formation energy: −2.408 eV per atom, from hcp Tl (space group P6_3/mmc), ω-Ti (space group P6/mmm; PBEsol puts this form 14 meV per atom lower than hcp Ti), black P (space group Cmce; measured enthalpies usually start from red P or else from white P, which lies higher) and O₂ molecules.", "Magnetism: no moments survive from a start with parallel spins.", "Band gap (PBEsol): 2.74 eV, indirect, from the zone-boundary point k = (0, 0, 0.5) to Γ. At their nearest, the two edges' k-points lie 0.30 Å⁻¹ apart. The least direct gap is 2.79 eV, at Γ. Spin–orbit coupling, which is left out, may narrow this gap. In our tests on 202 insulators with thallium, pooled over methods from PBE and r²SCAN to hybrids and G₀W₀, it took 0.15 eV off the gap in the median, and up to 1.0. Here k is in the reciprocal axes of the conventional cell."]}, "run_times": {"this_calculation": ["The learned potential PET-MAD, first guess at the structure, which DFT may not use (64 atoms): 16 s on 4 vCPUs (AMD EPYC).", "PBEsol single point (64 atoms, 12 k-points, spin-polarised): 48 s on 16 vCPUs (Intel Xeon).", "PBEsol relaxation, 2 runs (64 atoms): 31 s (12 k-points, 7 steps) and 40 s (54 k-points, 2 steps) on 16 vCPUs.", "PBEsol single point with band energies, 2 runs (64 atoms, 12 k-points): 28 s (bands at 25 k-points) and 83 s (bands at 40 k-points) on 16 vCPUs (AMD EPYC).", "Together these used 62 vCPU-minutes."]}}